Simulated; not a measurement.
{"material": "Cu on CdS(0001)", "family": "semiconductors under one contact", "design": {"semiconductor": "CdS", "face": "(0001)", "contact": "Cu"}, "name": "Cu on CdS(0001)", "semiconductor": "CdS", "semiconductor_face": "(0001)", "contact": "Cu", "contact_structure": "fcc", "contact_space_group": "Fm-3m", "spin": "none, so any magnetic order is left out", "terminating_element": null, "segregated_element": null, "method": "Periodic cells of alternating semiconductor and contact, each with two interfaces and its own orientation of the contact, which takes the strain. The learned potential PET-MAD chose each cell's endings and arrangement. Our DFT code then relaxed all but the semiconductor's middle in r²SCAN (PAW, 480 eV). A barrier joins r²SCAN's Fermi level to the bulk's HSE06 band edges through the electrostatic potential in that middle, with spin–orbit coupling in the valence edge. It is the named face's, and the interface energy is the mean of that face's and the opposite one's. The interface energy is against the bulk semiconductor and the strained contact, whose strain energy is the learned potential's, at the chemical potentials given, and against the pure element for any added atoms. A relaxation has settled once its forces are under 0.12 eV/Å and the next step promises under 0.03 eV, or once they are under 0.35 eV/Å and two steps have gained under 0.03 eV.", "check_against_measurements": {"summary": "The calculated electron barriers were compared with 84 published values, for cleanly laid metals and a few silicides on 16 semiconductors, and their difference between two semiconductors under one contact was 0.42 eV off (root mean square), or 0.38 eV without two partly finished cases. Diamond, SiC, GaN and ZnO were then set aside, as their barriers had been 0.6 to 1.2 eV off in separate checks of changing the contact, and on the other eleven it was 0.30 eV off, against 0.58 eV for predicting none, with barriers that were 0.16 eV too low on average, and nearly 0.4 eV on ZnS, ZnTe and CdTe. The difference between two contacts on one III–V crystal was worse than predicting none, and so was that between two nitrides or other such compounds on Si or Ge. On Ge, counting a later comparison, six of the seven contacts that were calculated under 0.35 eV measure 0.49 to 0.60. The ordered alloys, InAs, GaSb, AlSb, AlP, BP, BAs, BeTe, CdSe, the polar faces of CdS, compound contacts on any of these but Si and Ge, hole barriers, interface energies and the effect of changing the face are unchecked.", "properties": {"electron barrier": {"bar": "missed, with an error in a change of 0.42 eV, against a bar of 0.40 and 1.50 for predicting no change, once two partly finished cases are counted", "least_change_taken_as_resolved": "0.45 eV"}}, "failed": {"a barrier's change between two contacts on one III–V crystal": "an error in a change of 0.22 eV, against a bar of 0.40 and 0.17 for predicting no change", "a barrier's change between two nitrides or other such compounds on Si or Ge": "an error in a change of 0.36 eV, against a bar of 0.40 and 0.26 for predicting no change"}}, "notes": ["on this polar face the barrier is rough, as the potential's slope in the semiconductor's middle is followed in a straight line to the face", "every interface is clean and at 0 K; the search lets the outer 3 to 4 Å of each crystal mix, which for a reactive metal can take up most or all of the contact, as that may be only 11 Å thick", "the search is short and can miss the lowest arrangement, and the barriers have no image lowering or band bending", "the k-mesh is shifted to leave out the zone's centre, so states at a band's very edge aren't sampled; a negative barrier means that the Fermi level lies in the band, and its size is rough", "VASP supplied the band edges' small steps from the k-mesh to the true extrema, and the spin–orbit shift", "the search could add or remove outer atoms, so the element that meets the contact needn't be the one that usually ends this face"], "caution": "Some of these results are doubtful; see the notes after them.", "electron_barrier_eV": 0.36, "hole_barrier_eV": 1.8, "hse06_band_gap_eV": 2.16, "interface_energy_J_per_m2": 0.84, "values_are": "means over the cells", "cells_without_a_result": 0, "barrier_standard_error_eV": 0.14, "barrier_standard_error_is": "from these cells' scatter", "chemical_potentials_against_the_elements_eV": {"Cd": -0.81, "S": -0.81, "Cu": 0.0}, "cells": [{"contact_face": "(110)", "contact_strains_percent": [1.0, -1.1], "area_angstrom2": 90.4, "formula": "Cd42Cu98S50", "electron_barrier_eV": 0.25, "hole_barrier_eV": 1.91, "interface_energy_J_per_m2": 0.79, "rough_electron_barrier_at_the_opposite_face_eV": 0.38, "k_mesh": [4, 2, 1], "largest_force_eV_per_angstrom": 0.074, "relaxation_settled": true, "thickest_mixed_layer_angstrom": 0.4, "contact_atoms": 98, "contact_atoms_over_3.6_angstrom_from_the_semiconductors": 58, "structure_from_the_learned_potential": {"lattice_angstrom": [[0.0, 7.223, 0.0], [-12.511, 0.0, 0.0], [5.209, 1.229, 38.291]], "species": ["Cu", "Cu", "Cu", "Cu", "Cu", "Cu", "Cu", "Cu", "Cu", "Cu", "Cu", "Cu", "Cu", "Cu", "Cu", "Cu", "Cu", "Cu", "Cu", "Cu", "S", "S", "Cu", "Cu", "Cu", "Cu", "Cu", "Cu", "Cu", "Cu", "S", "S", "S", "S", "S", "S", "Cd", "Cd", "Cd", "Cd", "Cd", "Cd", "S", "S", "S", "S", "S", "S", "Cd", "Cd", "Cd", "Cd", "Cd", "Cd", "S", "S", "S", "S", "S", "S", "Cd", "Cd", "Cd", "Cd", "Cd", "Cd", "S", "S", "S", "S", "S", "S", "Cd", "Cd", "Cd", "Cd", "Cd", "Cd", "S", "S", "S", "S", "S", "S", "Cd", "Cd", "Cd", "Cd", "Cd", "Cd", "S", "S", "S", "S", "S", "S", "Cd", "Cd", "Cd", "Cd", "Cd", "Cd", "S", "S", "S", "S", "S", "S", "Cd", "Cd", "Cd", "Cd", "Cd", "Cd", "S", "S", "S", "S", "S", "S", "Cu", "Cu", "Cu", "Cu", "Cu", "Cu", "Cu", "Cu", "Cu", "Cu", "Cu", "Cu", "Cu", "Cu", "Cu", "Cu", "Cu", "Cu", "Cu", "Cu", "Cu", "Cu", "Cu", "Cu", "Cu", "Cu", "Cu", "Cu", "Cu", "Cu", "Cu", "Cu", "Cu", "Cu", "Cu", "Cu", "Cu", "Cu", "Cu", "Cu", "Cu", "Cu", "Cu", "Cu", "Cu", "Cu", "Cu", "Cu", "Cu", "Cu", "Cu", "Cu", "Cu", "Cu", "Cu", "Cu", "Cu", "Cu", "Cu", "Cu", "Cu", "Cu", "Cu", "Cu", "Cu", "Cu", "Cu", "Cu", "Cu", "Cu"], "cartesian_positions_angstrom": [[-0.211, 6.034, -17.121], [-10.227, 2.422, -17.126], [-10.19, 6.035, -17.022], [-0.252, 2.423, -17.026], [-2.75, 6.036, -16.951], [-7.69, 2.424, -16.946], [-5.23, 6.036, -16.904], [-5.21, 2.425, -16.905], [-2.71, 2.425, -16.89], [-7.73, 6.036, -16.894], [-11.477, 0.619, -15.796], [-11.479, 4.228, -15.797], [-3.973, 0.592, -15.672], [-3.975, 4.258, -15.672], [-6.47, 0.646, -15.672], [-6.471, 4.203, -15.672], [-8.957, 4.239, -15.717], [-8.959, 0.606, -15.719], [-1.486, 0.626, -15.716], [-1.485, 4.22, -15.717], [-0.127, 6.037, -14.816], [-10.313, 2.426, -14.819], [-5.205, 6.04, -14.425], [-5.244, 2.428, -14.426], [-2.754, 2.426, -14.404], [-7.696, 6.036, -14.406], [-0.253, 2.422, -14.454], [-10.196, 6.034, -14.452], [-7.767, 2.419, -14.403], [-2.683, 6.031, -14.404], [-6.33, 6.028, -12.422], [-4.121, 2.418, -12.422], [-8.187, 2.424, -12.178], [-2.259, 6.038, -12.18], [-10.364, 6.0, -12.203], [-0.082, 2.39, -12.204], [-0.047, 7.153, -11.493], [-10.4, 3.541, -11.493], [-4.288, 0.072, -11.404], [-6.161, 3.683, -11.401], [-8.374, 0.057, -11.344], [-2.073, 3.67, -11.346], [-0.011, 7.209, -8.918], [-10.427, 3.597, -8.918], [-6.231, 3.64, -8.882], [-4.206, 7.252, -8.884], [-8.346, 7.228, -8.826], [-2.091, 3.617, -8.828], [-10.457, 5.995, -8.058], [-12.494, 2.384, -8.058], [-8.341, 2.436, -8.055], [-2.098, 6.048, -8.055], [-6.262, 6.033, -8.026], [-4.175, 2.421, -8.026], [-10.426, 6.019, -5.5], [-12.511, 2.408, -5.5], [-6.256, 6.019, -5.5], [-8.341, 2.408, -5.5], [-2.085, 6.019, -5.5], [-4.17, 2.408, -5.5], [-8.341, 0.0, -4.666], [-10.426, 3.612, -4.666], [-4.17, 0.0, -4.666], [-6.256, 3.612, -4.666], [0.0, 0.0, -4.666], [-2.085, 3.612, -4.666], [-8.341, 0.0, -2.112], [-10.426, 3.612, -2.112], [-4.17, 0.0, -2.112], [-6.256, 3.612, -2.112], [0.0, 0.0, -2.112], [-2.085, 3.612, -2.112], [-10.426, 6.019, -1.277], [-12.511, 2.408, -1.277], [-6.256, 6.019, -1.277], [-8.341, 2.408, -1.277], [-2.085, 6.019, -1.277], [-4.17, 2.408, -1.277], [-10.426, 6.019, 1.277], [-12.511, 2.408, 1.277], [-6.256, 6.019, 1.277], [-8.341, 2.408, 1.277], [-2.085, 6.019, 1.277], [-4.17, 2.408, 1.277], [-8.341, 0.0, 2.112], [-10.426, 3.612, 2.112], [-4.17, 0.0, 2.112], [-6.256, 3.612, 2.112], [0.0, 0.0, 2.112], [-2.085, 3.612, 2.112], [-8.341, 0.0, 4.666], [-10.426, 3.612, 4.666], [-4.17, 0.0, 4.666], [-6.256, 3.612, 4.666], [0.0, 0.0, 4.666], [-2.085, 3.612, 4.666], [-10.426, 6.019, 5.5], [-12.511, 2.408, 5.5], [-6.256, 6.019, 5.5], [-8.341, 2.408, 5.5], [-2.085, 6.019, 5.5], [-4.17, 2.408, 5.5], [-6.253, 5.978, 8.05], [-8.324, 2.402, 8.063], [-4.18, 2.401, 8.063], [-10.42, 6.031, 8.075], [-2.087, 6.03, 8.075], [-12.508, 2.427, 8.084], [-2.103, 3.616, 8.818], [-12.51, 0.011, 8.831], [-10.404, 3.617, 8.817], [-8.316, 7.217, 8.815], [-4.192, 7.216, 8.818], [-6.252, 3.594, 8.898], [-2.259, 3.652, 11.402], [-12.503, 0.04, 11.419], [-10.232, 3.651, 11.402], [-8.092, 0.04, 11.382], [-4.396, 0.041, 11.385], [-6.24, 3.654, 11.473], [-3.696, 1.938, 12.402], [-8.804, 1.936, 12.4], [-3.698, 5.368, 12.404], [-8.802, 5.371, 12.405], [-1.221, 1.83, 12.457], [-1.22, 5.475, 12.457], [-11.278, 5.476, 12.456], [-6.253, 5.721, 12.322], [-11.278, 1.829, 12.459], [-6.253, 1.594, 12.336], [-7.477, 3.652, 13.665], [-5.025, 3.651, 13.664], [-2.495, 0.04, 13.787], [-10.008, 0.04, 13.793], [-12.508, 0.041, 13.809], [-10.017, 3.653, 13.794], [-12.507, 3.652, 13.845], [-2.486, 3.652, 13.798], [-4.957, 0.04, 13.768], [-7.547, 0.04, 13.766], [-8.756, 1.87, 14.982], [-3.752, 1.869, 14.982], [-3.752, 5.434, 14.982], [-1.25, 1.841, 15.036], [-1.25, 5.463, 15.037], [-8.756, 5.432, 14.982], [-11.258, 5.464, 15.037], [-11.258, 1.84, 15.037], [-6.254, 1.834, 14.933], [-6.254, 5.468, 14.931], [-12.513, 0.041, 16.311], [-12.513, 3.653, 16.326], [-2.508, 0.041, 16.279], [-2.496, 3.652, 16.294], [-5.0, 0.04, 16.228], [-5.008, 3.652, 16.191], [-7.516, 0.04, 16.223], [-7.502, 3.652, 16.196], [-10.004, 0.041, 16.286], [-10.02, 3.652, 16.288], [-1.254, 5.462, 17.566], [-1.254, 1.843, 17.566], [-3.754, 5.46, 17.506], [-3.755, 1.845, 17.506], [-6.26, 5.455, 17.449], [-6.26, 1.849, 17.45], [-8.765, 5.451, 17.506], [-8.765, 1.854, 17.506], [-11.265, 5.462, 17.566], [-11.265, 1.843, 17.567], [-2.508, 3.653, 18.824], [-2.504, 0.041, 18.811], [-5.004, 3.652, 18.715], [-5.013, 0.041, 18.745], [-7.515, 3.652, 18.734], [-7.519, 0.04, 18.725], [-10.023, 3.652, 18.817], [-10.016, 0.041, 18.818], [-12.528, 3.653, 18.85], [-12.508, 0.041, 18.852], [-3.751, 1.84, 20.019], [-3.751, 5.465, 20.02], [-6.265, 1.848, 19.951], [-6.265, 5.456, 19.95], [-8.777, 1.853, 20.019], [-8.778, 5.452, 20.019], [-11.268, 1.866, 20.093], [-11.268, 5.44, 20.091], [-1.26, 1.829, 20.092], [-1.26, 5.477, 20.093]]}, "structure_relaxed_in_r2scan": {"lattice_angstrom": [[0.0, 7.223, 0.0], [-12.511, 0.0, 0.0], [5.255, 1.231, 38.36]], "species": ["Cu", "Cu", "Cu", "Cu", "Cu", "Cu", "Cu", "Cu", "Cu", "Cu", "Cu", "Cu", "Cu", "Cu", "Cu", "Cu", "Cu", "Cu", "Cu", "Cu", "S", "S", "Cu", "Cu", "Cu", "Cu", "Cu", "Cu", "Cu", "Cu", "S", "S", "S", "S", "S", "S", "Cd", "Cd", "Cd", "Cd", "Cd", "Cd", "S", "S", "S", "S", "S", "S", "Cd", "Cd", "Cd", "Cd", "Cd", "Cd", "S", "S", "S", "S", "S", "S", "Cd", "Cd", "Cd", "Cd", "Cd", "Cd", "S", "S", "S", "S", "S", "S", "Cd", "Cd", "Cd", "Cd", "Cd", "Cd", "S", "S", "S", "S", "S", "S", "Cd", "Cd", "Cd", "Cd", "Cd", "Cd", "S", "S", "S", "S", "S", "S", "Cd", "Cd", "Cd", "Cd", "Cd", "Cd", "S", "S", "S", "S", "S", "S", "Cd", "Cd", "Cd", "Cd", "Cd", "Cd", "S", "S", "S", "S", "S", "S", "Cu", "Cu", "Cu", "Cu", "Cu", "Cu", "Cu", "Cu", "Cu", "Cu", "Cu", "Cu", "Cu", "Cu", "Cu", "Cu", "Cu", "Cu", "Cu", "Cu", "Cu", "Cu", "Cu", "Cu", "Cu", "Cu", "Cu", "Cu", "Cu", "Cu", "Cu", "Cu", "Cu", "Cu", "Cu", "Cu", "Cu", "Cu", "Cu", "Cu", "Cu", "Cu", "Cu", "Cu", "Cu", "Cu", "Cu", "Cu", "Cu", "Cu", "Cu", "Cu", "Cu", "Cu", "Cu", "Cu", "Cu", "Cu", "Cu", "Cu", "Cu", "Cu", "Cu", "Cu", "Cu", "Cu", "Cu", "Cu", "Cu", "Cu"], "cartesian_positions_angstrom": [[-0.219, 6.033, -17.121], [-10.243, 2.421, -17.125], [-10.204, 6.032, -17.038], [-0.264, 2.42, -17.041], [-2.754, 6.033, -16.956], [-7.712, 2.421, -16.96], [-5.25, 6.034, -16.922], [-5.216, 2.422, -16.918], [-2.723, 2.421, -16.908], [-7.74, 6.033, -16.906], [-11.48, 0.618, -15.799], [-11.478, 4.22, -15.799], [-3.971, 0.579, -15.686], [-3.973, 4.266, -15.685], [-6.474, 0.655, -15.686], [-6.477, 4.189, -15.686], [-8.968, 4.24, -15.729], [-8.97, 0.6, -15.731], [-1.481, 0.629, -15.73], [-1.48, 4.21, -15.732], [-0.111, 6.028, -14.785], [-10.301, 2.417, -14.78], [-5.206, 6.038, -14.441], [-5.236, 2.426, -14.438], [-2.75, 2.424, -14.42], [-7.69, 6.035, -14.422], [-0.246, 2.419, -14.444], [-10.198, 6.031, -14.44], [-7.768, 2.414, -14.403], [-2.667, 6.026, -14.405], [-6.315, 6.026, -12.426], [-4.117, 2.414, -12.428], [-8.187, 2.426, -12.171], [-2.241, 6.039, -12.178], [-10.363, 6.016, -12.191], [-0.063, 2.405, -12.198], [-0.043, 7.166, -11.505], [-10.385, 3.552, -11.504], [-4.281, 0.074, -11.418], [-6.15, 3.688, -11.415], [-8.346, 0.052, -11.359], [-2.084, 3.662, -11.365], [-0.01, 7.212, -8.911], [-10.423, 3.6, -8.91], [-6.229, 3.638, -8.876], [-4.202, 7.25, -8.879], [-8.344, 7.227, -8.824], [-2.088, 3.615, -8.83], [-10.453, 5.999, -8.065], [-12.492, 2.387, -8.065], [-8.336, 2.434, -8.062], [-2.096, 6.045, -8.062], [-6.259, 6.032, -8.032], [-4.171, 2.42, -8.032], [-10.426, 6.019, -5.5], [-12.511, 2.408, -5.5], [-6.256, 6.019, -5.5], [-8.341, 2.408, -5.5], [-2.085, 6.019, -5.5], [-4.17, 2.408, -5.5], [-8.341, 0.0, -4.666], [-10.426, 3.612, -4.666], [-4.17, 0.0, -4.666], [-6.256, 3.612, -4.666], [0.0, 0.0, -4.666], [-2.085, 3.612, -4.666], [-8.341, 0.0, -2.112], [-10.426, 3.612, -2.112], [-4.17, 0.0, -2.112], [-6.256, 3.612, -2.112], [0.0, 0.0, -2.112], [-2.085, 3.612, -2.112], [-10.426, 6.019, -1.277], [-12.511, 2.408, -1.277], [-6.256, 6.019, -1.277], [-8.341, 2.408, -1.277], [-2.085, 6.019, -1.277], [-4.17, 2.408, -1.277], [-10.426, 6.019, 1.277], [-12.511, 2.408, 1.277], [-6.256, 6.019, 1.277], [-8.341, 2.408, 1.277], [-2.085, 6.019, 1.277], [-4.17, 2.408, 1.277], [-8.341, 0.0, 2.112], [-10.426, 3.612, 2.112], [-4.17, 0.0, 2.112], [-6.256, 3.612, 2.112], [0.0, 0.0, 2.112], [-2.085, 3.612, 2.112], [-8.341, 0.0, 4.666], [-10.426, 3.612, 4.666], [-4.17, 0.0, 4.666], [-6.256, 3.612, 4.666], [0.0, 0.0, 4.666], [-2.085, 3.612, 4.666], [-10.426, 6.019, 5.5], [-12.511, 2.408, 5.5], [-6.256, 6.019, 5.5], [-8.341, 2.408, 5.5], [-2.085, 6.019, 5.5], [-4.17, 2.408, 5.5], [-6.259, 5.982, 8.025], [-8.329, 2.406, 8.035], [-4.188, 2.408, 8.038], [-10.428, 6.03, 8.041], [-2.092, 6.031, 8.043], [-12.514, 2.428, 8.047], [-2.103, 3.616, 8.824], [-12.514, 0.014, 8.824], [-10.412, 3.616, 8.823], [-8.327, 7.217, 8.811], [-4.193, 7.218, 8.813], [-6.261, 3.599, 8.906], [-2.28, 3.654, 11.384], [-12.522, 0.04, 11.38], [-10.248, 3.653, 11.38], [-8.112, 0.041, 11.351], [-4.434, 0.041, 11.356], [-6.264, 3.653, 11.457], [-3.712, 1.903, 12.442], [-8.809, 1.909, 12.435], [-3.713, 5.403, 12.443], [-8.807, 5.396, 12.436], [-1.237, 1.835, 12.481], [-1.237, 5.47, 12.482], [-11.284, 5.476, 12.483], [-6.258, 5.703, 12.351], [-11.284, 1.829, 12.482], [-6.259, 1.606, 12.354], [-7.489, 3.652, 13.686], [-5.026, 3.652, 13.681], [-2.502, 0.041, 13.822], [-10.019, 0.041, 13.824], [-12.517, 0.041, 13.824], [-10.024, 3.652, 13.801], [-12.514, 3.652, 13.85], [-2.497, 3.652, 13.807], [-4.969, 0.041, 13.793], [-7.554, 0.041, 13.783], [-8.765, 1.872, 14.993], [-3.753, 1.87, 14.996], [-3.753, 5.434, 14.996], [-1.249, 1.844, 15.033], [-1.25, 5.461, 15.033], [-8.765, 5.432, 14.993], [-11.265, 5.468, 15.035], [-11.266, 1.837, 15.035], [-6.26, 1.84, 14.946], [-6.26, 5.464, 14.946], [-12.512, 0.041, 16.35], [-12.51, 3.652, 16.345], [-2.504, 0.041, 16.305], [-2.488, 3.652, 16.33], [-4.994, 0.04, 16.266], [-5.014, 3.652, 16.211], [-7.513, 0.04, 16.245], [-7.501, 3.652, 16.228], [-10.003, 0.04, 16.322], [-10.025, 3.652, 16.316], [-1.246, 5.462, 17.591], [-1.246, 1.843, 17.59], [-3.749, 5.457, 17.532], [-3.749, 1.848, 17.532], [-6.253, 5.452, 17.485], [-6.253, 1.852, 17.485], [-8.757, 5.454, 17.53], [-8.757, 1.851, 17.53], [-11.261, 5.458, 17.59], [-11.261, 1.847, 17.59], [-2.494, 3.653, 18.864], [-2.495, 0.041, 18.84], [-4.992, 3.652, 18.749], [-5.004, 0.041, 18.795], [-7.508, 3.652, 18.784], [-7.5, 0.041, 18.76], [-9.999, 3.653, 18.85], [-10.009, 0.041, 18.859], [-12.518, 3.653, 18.885], [-12.49, 0.041, 18.889], [-3.729, 1.842, 20.063], [-3.729, 5.462, 20.063], [-6.243, 1.851, 20.008], [-6.244, 5.453, 20.008], [-8.756, 1.845, 20.065], [-8.756, 5.46, 20.065], [-11.244, 1.865, 20.13], [-11.244, 5.441, 20.13], [-1.242, 1.828, 20.128], [-1.241, 5.477, 20.128]]}}, {"contact_face": "(100)", "contact_strains_percent": [1.0, -2.8], "area_angstrom2": 75.3, "formula": "Cd35Cu95S42", "electron_barrier_eV": 0.78, "hole_barrier_eV": 1.39, "interface_energy_J_per_m2": 0.89, "rough_electron_barrier_at_the_opposite_face_eV": -0.15, "k_mesh": [4, 4, 1], "largest_force_eV_per_angstrom": 0.045, "relaxation_settled": true, "thickest_mixed_layer_angstrom": 0.3, "contact_atoms": 95, "contact_atoms_over_3.6_angstrom_from_the_semiconductors": 61, "structure_from_the_learned_potential": {"lattice_angstrom": [[0.0, 7.223, 0.0], [-10.426, -3.612, 0.0], [0.365, 0.707, 39.83]], "species": ["Cu", "Cu", "Cu", "Cu", "Cu", "Cu", "Cu", "Cu", "Cu", "Cu", "Cu", "Cu", "S", "Cu", "Cu", "Cu", "Cu", "Cu", "Cu", "Cu", "Cu", "Cu", "Cu", "Cu", "S", "S", "S", "S", "S", "Cd", "Cd", "Cd", "Cd", "Cd", "S", "S", "S", "S", "S", "Cd", "Cd", "Cd", "Cd", "Cd", "S", "S", "S", "S", "S", "Cd", "Cd", "Cd", "Cd", "Cd", "S", "S", "S", "S", "S", "Cd", "Cd", "Cd", "Cd", "Cd", "S", "S", "S", "S", "S", "Cd", "Cd", "Cd", "Cd", "Cd", "S", "S", "S", "S", "S", "Cd", "Cd", "Cd", "Cd", "Cd", "S", "S", "S", "S", "S", "Cd", "Cd", "Cd", "Cd", "Cd", "S", "S", "S", "S", "S", "S", "Cu", "Cu", "Cu", "Cu", "Cu", "Cu", "Cu", "Cu", "Cu", "Cu", "Cu", "Cu", "Cu", "Cu", "Cu", "Cu", "Cu", "Cu", "Cu", "Cu", "Cu", "Cu", "Cu", "Cu", "Cu", "Cu", "Cu", "Cu", "Cu", "Cu", "Cu", "Cu", "Cu", "Cu", "Cu", "Cu", "Cu", "Cu", "Cu", "Cu", "Cu", "Cu", "Cu", "Cu", "Cu", "Cu", "Cu", "Cu", "Cu", "Cu", "Cu", "Cu", "Cu", "Cu", "Cu", "Cu", "Cu", "Cu", "Cu", "Cu", "Cu", "Cu", "Cu", "Cu", "Cu", "Cu", "Cu", "Cu", "Cu", "Cu", "Cu", "Cu"], "cartesian_positions_angstrom": [[-10.408, -0.381, -16.301], [-8.631, 1.47, -16.242], [-1.756, 5.079, -16.237], [-6.93, -0.341, -16.175], [-10.407, 3.303, -16.198], [-3.451, 3.272, -16.165], [-8.65, -2.181, -16.178], [-1.74, 1.433, -16.17], [-6.897, 3.292, -16.138], [-5.224, 1.452, -16.128], [-5.16, 5.061, -16.127], [-3.491, -0.321, -16.133], [-10.409, 1.408, -14.675], [-8.705, -0.334, -14.465], [-1.67, 3.267, -14.443], [-10.396, -2.141, -14.397], [-6.973, -2.139, -14.354], [-3.426, 1.474, -14.346], [-5.147, 3.281, -14.33], [-5.245, -0.34, -14.329], [-6.95, 1.506, -14.329], [-8.694, 3.27, -14.354], [-1.688, -0.33, -14.35], [-3.429, 5.118, -14.321], [-6.272, -1.165, -12.314], [-4.153, 2.447, -12.31], [-0.006, 2.361, -12.298], [-2.255, 6.035, -12.272], [-8.169, 2.426, -12.265], [0.004, 7.121, -11.513], [-8.38, 0.01, -11.421], [-2.054, 3.624, -11.41], [-4.236, 0.08, -11.321], [-6.189, 3.694, -11.319], [-0.003, 7.204, -8.964], [-8.363, 0.007, -8.903], [-2.067, 3.619, -8.896], [-4.181, 0.022, -8.83], [-6.249, 3.634, -8.826], [-0.001, 2.372, -8.04], [-8.363, 2.413, -8.036], [-2.07, 6.027, -8.035], [-6.283, -1.171, -8.019], [-4.149, 2.44, -8.018], [-10.426, -1.204, -5.5], [-6.256, -1.204, -5.5], [-8.341, 2.408, -5.5], [-2.085, 6.019, -5.5], [-4.17, 2.408, -5.5], [-8.341, 0.0, -4.666], [-4.17, 0.0, -4.666], [-6.256, 3.612, -4.666], [0.0, 0.0, -4.666], [-2.085, 3.612, -4.666], [-8.341, 0.0, -2.112], [-4.17, 0.0, -2.112], [-6.256, 3.612, -2.112], [0.0, 0.0, -2.112], [-2.085, 3.612, -2.112], [-10.426, -1.204, -1.277], [-6.256, -1.204, -1.277], [-8.341, 2.408, -1.277], [-2.085, 6.019, -1.277], [-4.17, 2.408, -1.277], [-10.426, -1.204, 1.277], [-6.256, -1.204, 1.277], [-8.341, 2.408, 1.277], [-2.085, 6.019, 1.277], [-4.17, 2.408, 1.277], [-8.341, 0.0, 2.112], [-4.17, 0.0, 2.112], [-6.256, 3.612, 2.112], [0.0, 0.0, 2.112], [-2.085, 3.612, 2.112], [-8.341, 0.0, 4.666], [-4.17, 0.0, 4.666], [-6.256, 3.612, 4.666], [0.0, 0.0, 4.666], [-2.085, 3.612, 4.666], [-10.426, -1.204, 5.5], [-6.256, -1.204, 5.5], [-8.341, 2.408, 5.5], [-2.085, 6.019, 5.5], [-4.17, 2.408, 5.5], [-10.42, -1.221, 8.055], [-2.072, 6.037, 8.053], [-4.186, 2.43, 8.053], [-6.258, -1.224, 8.054], [-8.338, 2.442, 8.06], [-8.339, 0.01, 8.753], [-4.159, 0.006, 8.797], [-2.097, 3.615, 8.807], [-10.401, -3.6, 8.986], [-6.28, 3.628, 9.009], [-8.303, 3.993, 11.254], [-4.874, 3.978, 11.276], [-1.312, 0.364, 11.278], [-1.386, 3.964, 11.307], [-4.802, 0.353, 11.311], [-8.308, 0.351, 11.329], [-8.302, 2.188, 12.69], [-4.838, 2.176, 12.701], [-1.363, 5.786, 12.702], [-1.346, 2.159, 12.713], [-4.831, -1.453, 12.714], [-8.313, -1.46, 12.72], [-3.085, 0.364, 12.771], [-10.048, 0.364, 12.772], [-6.566, 0.354, 12.771], [-3.102, 3.964, 12.772], [-6.577, 3.98, 12.789], [-10.036, -3.254, 12.787], [-4.832, 0.364, 14.562], [-8.308, 0.364, 14.563], [-1.356, 3.975, 14.563], [-4.831, 3.971, 14.564], [-1.356, 0.36, 14.566], [-8.308, 3.972, 14.57], [-6.572, 2.162, 14.593], [-10.045, 2.162, 14.596], [-3.093, 2.165, 14.593], [-3.095, 5.778, 14.593], [-6.57, -1.44, 14.603], [-10.046, -1.441, 14.604], [-3.092, 3.972, 16.383], [-1.357, 2.168, 16.392], [-4.831, 2.167, 16.386], [-3.093, 0.361, 16.382], [-1.357, 5.778, 16.39], [-8.306, 2.167, 16.391], [-6.569, 0.362, 16.385], [-4.83, -1.444, 16.387], [-10.044, 0.361, 16.389], [-8.307, -1.444, 16.393], [-6.568, 3.972, 16.383], [-10.045, -3.251, 16.387], [-3.097, 2.166, 18.197], [-1.358, 0.361, 18.194], [-4.829, 0.361, 18.189], [-3.096, 5.779, 18.197], [-1.358, 3.972, 18.196], [-8.303, 0.36, 18.196], [-6.564, -1.445, 18.198], [-4.831, 3.973, 18.188], [-10.044, -1.446, 18.204], [-8.303, 3.973, 18.195], [-6.564, 2.168, 18.198], [-10.044, 2.167, 18.202], [-3.103, 0.365, 20.01], [-1.368, 5.779, 20.003], [-4.823, -1.446, 20.013], [-3.105, 3.971, 20.005], [-1.368, 2.163, 20.011], [-8.292, -1.449, 20.011], [-6.554, 3.976, 20.01], [-4.834, 2.166, 20.013], [-10.044, -3.243, 20.01], [-8.292, 2.167, 20.002], [-6.553, 0.36, 20.005], [-10.043, 0.352, 20.009], [-3.098, 5.787, 21.832], [-1.381, 3.958, 21.8], [-4.822, 3.969, 21.846], [-3.12, 2.17, 21.843], [-1.379, 0.366, 21.822], [-8.28, 3.978, 21.819], [-6.557, 2.176, 21.83], [-4.831, 0.357, 21.843], [-10.042, 2.177, 21.767], [-8.278, 0.346, 21.799], [-6.536, -1.442, 21.841], [-10.044, -1.455, 21.826]]}, "structure_relaxed_in_r2scan": {"lattice_angstrom": [[0.0, 7.223, 0.0], [-10.426, -3.612, 0.0], [0.367, 0.707, 39.885]], "species": ["Cu", "Cu", "Cu", "Cu", "Cu", "Cu", "Cu", "Cu", "Cu", "Cu", "Cu", "Cu", "S", "Cu", "Cu", "Cu", "Cu", "Cu", "Cu", "Cu", "Cu", "Cu", "Cu", "Cu", "S", "S", "S", "S", "S", "Cd", "Cd", "Cd", "Cd", "Cd", "S", "S", "S", "S", "S", "Cd", "Cd", "Cd", "Cd", "Cd", "S", "S", "S", "S", "S", "Cd", "Cd", "Cd", "Cd", "Cd", "S", "S", "S", "S", "S", "Cd", "Cd", "Cd", "Cd", "Cd", "S", "S", "S", "S", "S", "Cd", "Cd", "Cd", "Cd", "Cd", "S", "S", "S", "S", "S", "Cd", "Cd", "Cd", "Cd", "Cd", "S", "S", "S", "S", "S", "Cd", "Cd", "Cd", "Cd", "Cd", "S", "S", "S", "S", "S", "S", "Cu", "Cu", "Cu", "Cu", "Cu", "Cu", "Cu", "Cu", "Cu", "Cu", "Cu", "Cu", "Cu", "Cu", "Cu", "Cu", "Cu", "Cu", "Cu", "Cu", "Cu", "Cu", "Cu", "Cu", "Cu", "Cu", "Cu", "Cu", "Cu", "Cu", "Cu", "Cu", "Cu", "Cu", "Cu", "Cu", "Cu", "Cu", "Cu", "Cu", "Cu", "Cu", "Cu", "Cu", "Cu", "Cu", "Cu", "Cu", "Cu", "Cu", "Cu", "Cu", "Cu", "Cu", "Cu", "Cu", "Cu", "Cu", "Cu", "Cu", "Cu", "Cu", "Cu", "Cu", "Cu", "Cu", "Cu", "Cu", "Cu", "Cu", "Cu", "Cu"], "cartesian_positions_angstrom": [[-10.412, -0.375, -16.337], [-8.636, 1.482, -16.269], [-1.755, 5.078, -16.261], [-6.931, -0.343, -16.214], [-10.408, 3.297, -16.204], [-3.46, 3.27, -16.212], [-8.648, -2.177, -16.201], [-1.746, 1.435, -16.198], [-6.893, 3.292, -16.178], [-5.226, 1.451, -16.171], [-5.166, 5.06, -16.163], [-3.503, -0.323, -16.168], [-10.401, 1.395, -14.653], [-8.69, -0.325, -14.509], [-1.699, 3.283, -14.499], [-10.405, -2.125, -14.394], [-6.959, -2.133, -14.378], [-3.446, 1.482, -14.38], [-5.158, 3.276, -14.363], [-5.242, -0.344, -14.356], [-6.941, 1.502, -14.383], [-8.671, 3.279, -14.371], [-1.72, -0.323, -14.37], [-3.444, 5.109, -14.372], [-6.258, -1.177, -12.297], [-4.161, 2.434, -12.301], [0.0, 2.363, -12.271], [-2.214, 6.028, -12.27], [-8.198, 2.42, -12.264], [0.006, 7.131, -11.497], [-8.36, 0.001, -11.427], [-2.064, 3.61, -11.422], [-4.214, 0.065, -11.337], [-6.202, 3.678, -11.332], [0.001, 7.21, -8.929], [-8.354, 0.006, -8.883], [-2.07, 3.617, -8.88], [-4.174, 0.017, -8.82], [-6.249, 3.63, -8.816], [0.002, 2.381, -8.049], [-8.356, 2.411, -8.043], [-2.069, 6.023, -8.042], [-6.274, -1.175, -8.029], [-4.15, 2.434, -8.028], [-10.426, -1.204, -5.5], [-6.256, -1.204, -5.5], [-8.341, 2.408, -5.5], [-2.085, 6.019, -5.5], [-4.17, 2.408, -5.5], [-8.341, 0.0, -4.666], [-4.17, 0.0, -4.666], [-6.256, 3.612, -4.666], [0.0, 0.0, -4.666], [-2.085, 3.612, -4.666], [-8.341, 0.0, -2.112], [-4.17, 0.0, -2.112], [-6.256, 3.612, -2.112], [0.0, 0.0, -2.112], [-2.085, 3.612, -2.112], [-10.426, -1.204, -1.277], [-6.256, -1.204, -1.277], [-8.341, 2.408, -1.277], [-2.085, 6.019, -1.277], [-4.17, 2.408, -1.277], [-10.426, -1.204, 1.277], [-6.256, -1.204, 1.277], [-8.341, 2.408, 1.277], [-2.085, 6.019, 1.277], [-4.17, 2.408, 1.277], [-8.341, 0.0, 2.112], [-4.17, 0.0, 2.112], [-6.256, 3.612, 2.112], [0.0, 0.0, 2.112], [-2.085, 3.612, 2.112], [-8.341, 0.0, 4.666], [-4.17, 0.0, 4.666], [-6.256, 3.612, 4.666], [0.0, 0.0, 4.666], [-2.085, 3.612, 4.666], [-10.426, -1.204, 5.5], [-6.256, -1.204, 5.5], [-8.341, 2.408, 5.5], [-2.085, 6.019, 5.5], [-4.17, 2.408, 5.5], [-10.421, -1.213, 8.041], [-2.072, 6.042, 8.04], [-4.188, 2.434, 8.038], [-6.261, -1.215, 8.038], [-8.34, 2.447, 8.048], [-8.339, 0.012, 8.789], [-4.16, 0.009, 8.822], [-2.101, 3.618, 8.836], [-10.398, -3.588, 9.012], [-6.286, 3.64, 9.033], [-8.301, 3.992, 11.252], [-4.873, 3.981, 11.256], [-1.315, 0.355, 11.276], [-1.391, 3.96, 11.309], [-4.802, 0.357, 11.305], [-8.305, 0.356, 11.336], [-8.306, 2.19, 12.697], [-4.834, 2.182, 12.688], [-1.358, 5.782, 12.705], [-1.348, 2.157, 12.708], [-4.831, -1.456, 12.697], [-8.31, -1.46, 12.717], [-3.088, 0.362, 12.75], [-10.049, 0.359, 12.752], [-6.56, 0.356, 12.752], [-3.106, 3.962, 12.753], [-6.573, 3.976, 12.765], [-10.037, -3.249, 12.766], [-4.825, 0.363, 14.557], [-8.303, 0.364, 14.563], [-1.356, 3.972, 14.565], [-4.834, 3.968, 14.564], [-1.36, 0.36, 14.564], [-8.305, 3.97, 14.567], [-6.568, 2.161, 14.577], [-10.046, 2.161, 14.584], [-3.093, 2.165, 14.578], [-3.096, 5.777, 14.578], [-6.563, -1.44, 14.587], [-10.043, -1.439, 14.592], [-3.094, 3.974, 16.373], [-1.354, 2.168, 16.392], [-4.831, 2.165, 16.38], [-3.092, 0.36, 16.376], [-1.357, 5.777, 16.386], [-8.308, 2.166, 16.389], [-6.562, 0.361, 16.376], [-4.828, -1.445, 16.381], [-10.042, 0.361, 16.389], [-8.303, -1.445, 16.39], [-6.569, 3.972, 16.374], [-10.045, -3.248, 16.388], [-3.098, 2.168, 18.203], [-1.36, 0.36, 18.195], [-4.826, 0.361, 18.186], [-3.098, 5.778, 18.198], [-1.355, 3.971, 18.193], [-8.3, 0.362, 18.191], [-6.558, -1.445, 18.203], [-4.832, 3.968, 18.185], [-10.04, -1.443, 18.22], [-8.306, 3.972, 18.197], [-6.565, 2.169, 18.199], [-10.047, 2.17, 18.213], [-3.105, 0.366, 20.012], [-1.371, 5.778, 20.007], [-4.821, -1.448, 20.015], [-3.106, 3.972, 20.0], [-1.373, 2.163, 20.022], [-8.283, -1.448, 20.019], [-6.554, 3.98, 20.009], [-4.836, 2.163, 20.013], [-10.043, -3.24, 20.022], [-8.291, 2.167, 20.006], [-6.552, 0.36, 20.004], [-10.044, 0.354, 20.02], [-3.1, 5.79, 21.84], [-1.377, 3.962, 21.806], [-4.822, 3.969, 21.845], [-3.121, 2.166, 21.855], [-1.374, 0.365, 21.841], [-8.287, 3.976, 21.835], [-6.556, 2.18, 21.839], [-4.834, 0.357, 21.841], [-10.046, 2.184, 21.786], [-8.282, 0.348, 21.808], [-6.536, -1.445, 21.852], [-10.042, -1.46, 21.84]]}}, {"contact_face": "(110)", "contact_strains_percent": [3.1, 1.0], "area_angstrom2": 75.3, "formula": "Cd35Cu78S42", "electron_barrier_eV": 0.12, "hole_barrier_eV": 2.04, "interface_energy_J_per_m2": 0.78, "rough_electron_barrier_at_the_opposite_face_eV": 0.53, "k_mesh": [4, 4, 1], "largest_force_eV_per_angstrom": 0.065, "relaxation_settled": true, "thickest_mixed_layer_angstrom": 0.4, "contact_atoms": 78, "contact_atoms_over_3.6_angstrom_from_the_semiconductors": 44, "structure_from_the_learned_potential": {"lattice_angstrom": [[0.0, 7.223, 0.0], [-10.426, -3.612, 0.0], [-4.68, -2.361, 38.142]], "species": ["Cu", "Cu", "Cu", "Cu", "Cu", "Cu", "Cu", "Cu", "Cu", "Cu", "Cu", "Cu", "Cu", "Cu", "Cu", "Cu", "S", "S", "Cu", "Cu", "Cu", "Cu", "Cu", "Cu", "S", "S", "S", "S", "S", "Cd", "Cd", "Cd", "Cd", "Cd", "S", "S", "S", "S", "S", "Cd", "Cd", "Cd", "Cd", "Cd", "S", "S", "S", "S", "S", "Cd", "Cd", "Cd", "Cd", "Cd", "S", "S", "S", "S", "S", "Cd", "Cd", "Cd", "Cd", "Cd", "S", "S", "S", "S", "S", "Cd", "Cd", "Cd", "Cd", "Cd", "S", "S", "S", "S", "S", "Cd", "Cd", "Cd", "Cd", "Cd", "S", "S", "S", "S", "S", "Cd", "Cd", "Cd", "Cd", "Cd", "S", "S", "S", "S", "S", "Cu", "Cu", "Cu", "Cu", "Cu", "Cu", "Cu", "Cu", "Cu", "Cu", "Cu", "Cu", "Cu", "Cu", "Cu", "Cu", "Cu", "Cu", "Cu", "Cu", "Cu", "Cu", "Cu", "Cu", "Cu", "Cu", "Cu", "Cu", "Cu", "Cu", "Cu", "Cu", "Cu", "Cu", "Cu", "Cu", "Cu", "Cu", "Cu", "Cu", "Cu", "Cu", "Cu", "Cu", "Cu", "Cu", "Cu", "Cu", "Cu", "Cu", "Cu", "Cu", "Cu", "Cu", "Cu", "Cu"], "cartesian_positions_angstrom": [[-2.342, 2.39, -17.083], [-10.173, 2.39, -17.073], [-2.406, 6.003, -16.966], [-10.113, -1.221, -16.956], [-4.989, 2.392, -16.917], [-7.53, 2.391, -16.902], [-4.939, -1.218, -16.858], [-7.578, -1.218, -16.855], [-1.056, 4.192, -15.734], [-1.044, 0.583, -15.734], [-6.261, 4.162, -15.653], [-6.261, 0.624, -15.65], [-3.685, 0.604, -15.679], [-8.837, -3.042, -15.671], [-3.687, 4.182, -15.682], [-8.838, 0.603, -15.669], [-10.354, 2.38, -14.803], [-2.183, 2.379, -14.809], [-7.542, -1.22, -14.406], [-4.984, -1.218, -14.408], [-10.093, -1.22, -14.444], [-2.435, 6.002, -14.449], [-7.553, 2.396, -14.378], [-4.965, 2.395, -14.386], [-6.265, -1.218, -12.447], [-8.225, 2.445, -12.214], [-4.305, 2.447, -12.217], [-10.324, -1.218, -12.205], [-2.209, 6.007, -12.208], [-0.014, 7.152, -11.517], [-2.093, 3.542, -11.517], [-8.306, 0.07, -11.394], [-4.226, 0.074, -11.395], [-6.265, 3.703, -11.264], [-0.018, 7.21, -8.931], [-2.078, 3.599, -8.931], [-8.342, 0.01, -8.864], [-4.18, 0.01, -8.865], [-6.261, 3.65, -8.765], [-2.084, 5.996, -8.065], [-0.014, 2.384, -8.065], [-8.379, 2.424, -8.047], [-4.144, 2.424, -8.047], [-6.261, -1.152, -8.02], [-10.426, -1.204, -5.5], [-6.256, -1.204, -5.5], [-8.341, 2.408, -5.5], [-2.085, 6.019, -5.5], [-4.17, 2.408, -5.5], [-8.341, 0.0, -4.666], [-4.17, 0.0, -4.666], [-6.256, 3.612, -4.666], [0.0, 0.0, -4.666], [-2.085, 3.612, -4.666], [-8.341, 0.0, -2.112], [-4.17, 0.0, -2.112], [-6.256, 3.612, -2.112], [0.0, 0.0, -2.112], [-2.085, 3.612, -2.112], [-10.426, -1.204, -1.277], [-6.256, -1.204, -1.277], [-8.341, 2.408, -1.277], [-2.085, 6.019, -1.277], [-4.17, 2.408, -1.277], [-10.426, -1.204, 1.277], [-6.256, -1.204, 1.277], [-8.341, 2.408, 1.277], [-2.085, 6.019, 1.277], [-4.17, 2.408, 1.277], [-8.341, 0.0, 2.112], [-4.17, 0.0, 2.112], [-6.256, 3.612, 2.112], [0.0, 0.0, 2.112], [-2.085, 3.612, 2.112], [-8.341, 0.0, 4.666], [-4.17, 0.0, 4.666], [-6.256, 3.612, 4.666], [0.0, 0.0, 4.666], [-2.085, 3.612, 4.666], [-10.426, -1.204, 5.5], [-6.256, -1.204, 5.5], [-8.341, 2.408, 5.5], [-2.085, 6.019, 5.5], [-4.17, 2.408, 5.5], [-8.341, 2.367, 8.057], [-6.273, -1.206, 8.067], [-10.406, -1.209, 8.069], [-4.172, 2.425, 8.074], [-2.073, 6.034, 8.076], [-2.068, 3.614, 8.801], [-4.181, 0.002, 8.782], [-6.28, 3.608, 8.818], [-10.398, 3.609, 8.836], [-8.341, -0.012, 8.925], [-1.977, 3.64, 11.394], [-4.248, 0.03, 11.376], [-6.446, 3.642, 11.392], [-10.207, 3.641, 11.41], [-8.352, 0.027, 11.503], [-8.324, -2.042, 12.356], [-8.324, 2.097, 12.357], [-0.562, 5.366, 12.408], [-0.564, 1.917, 12.405], [-5.652, 1.754, 12.368], [-3.104, 5.452, 12.397], [-5.649, -1.695, 12.368], [-3.103, 1.83, 12.4], [-7.056, 0.028, 13.616], [-9.595, 0.029, 13.656], [-1.797, 0.029, 13.747], [-4.411, 3.64, 13.712], [-4.399, 0.029, 13.74], [-1.811, 3.641, 13.765], [-9.678, 3.639, 13.77], [-6.964, 3.639, 13.747], [-8.324, -1.796, 14.924], [-8.324, 1.852, 14.925], [-3.107, 5.448, 14.946], [-3.107, 1.832, 14.946], [-0.5, 5.416, 14.964], [-5.718, 1.803, 14.912], [-5.719, -1.747, 14.912], [-0.5, 1.864, 14.963], [-7.033, 0.029, 16.13], [-7.017, 3.64, 16.186], [-9.619, 0.029, 16.178], [-9.639, 3.641, 16.218], [-1.816, 3.641, 16.236], [-1.795, 0.029, 16.214], [-4.421, 3.641, 16.168], [-4.404, 0.029, 16.202], [-8.332, -1.776, 17.428], [-8.332, 1.834, 17.429], [-0.505, 1.84, 17.474], [-0.505, 5.442, 17.475], [-3.108, 1.832, 17.445], [-3.108, 5.45, 17.445], [-5.721, 1.832, 17.399], [-5.721, -1.774, 17.399], [-9.63, 3.641, 18.723], [-9.64, 0.029, 18.716], [-1.811, 0.029, 18.725], [-1.803, 3.641, 18.744], [-4.419, 0.029, 18.692], [-4.409, 3.64, 18.648], [-7.032, 0.029, 18.633], [-7.027, 3.641, 18.68], [-0.508, 5.483, 19.983], [-0.508, 1.8, 19.981], [-3.1, 5.447, 19.936], [-3.1, 1.834, 19.936], [-5.723, -1.779, 19.874], [-5.724, 1.835, 19.874], [-8.345, -1.774, 19.922], [-8.344, 1.832, 19.922]]}, "structure_relaxed_in_r2scan": {"lattice_angstrom": [[0.0, 7.223, 0.0], [-10.426, -3.612, 0.0], [-4.661, -2.356, 38.151]], "species": ["Cu", "Cu", "Cu", "Cu", "Cu", "Cu", "Cu", "Cu", "Cu", "Cu", "Cu", "Cu", "Cu", "Cu", "Cu", "Cu", "S", "S", "Cu", "Cu", "Cu", "Cu", "Cu", "Cu", "S", "S", "S", "S", "S", "Cd", "Cd", "Cd", "Cd", "Cd", "S", "S", "S", "S", "S", "Cd", "Cd", "Cd", "Cd", "Cd", "S", "S", "S", "S", "S", "Cd", "Cd", "Cd", "Cd", "Cd", "S", "S", "S", "S", "S", "Cd", "Cd", "Cd", "Cd", "Cd", "S", "S", "S", "S", "S", "Cd", "Cd", "Cd", "Cd", "Cd", "S", "S", "S", "S", "S", "Cd", "Cd", "Cd", "Cd", "Cd", "S", "S", "S", "S", "S", "Cd", "Cd", "Cd", "Cd", "Cd", "S", "S", "S", "S", "S", "Cu", "Cu", "Cu", "Cu", "Cu", "Cu", "Cu", "Cu", "Cu", "Cu", "Cu", "Cu", "Cu", "Cu", "Cu", "Cu", "Cu", "Cu", "Cu", "Cu", "Cu", "Cu", "Cu", "Cu", "Cu", "Cu", "Cu", "Cu", "Cu", "Cu", "Cu", "Cu", "Cu", "Cu", "Cu", "Cu", "Cu", "Cu", "Cu", "Cu", "Cu", "Cu", "Cu", "Cu", "Cu", "Cu", "Cu", "Cu", "Cu", "Cu", "Cu", "Cu", "Cu", "Cu", "Cu", "Cu"], "cartesian_positions_angstrom": [[-2.343, 2.386, -17.073], [-10.18, 2.38, -17.064], [-2.419, 5.991, -16.963], [-10.108, -1.226, -16.957], [-4.979, 2.385, -16.91], [-7.544, 2.383, -16.903], [-4.95, -1.226, -16.872], [-7.571, -1.227, -16.862], [-1.057, 4.185, -15.723], [-1.038, 0.567, -15.739], [-6.256, 4.146, -15.656], [-6.258, 0.626, -15.655], [-3.681, 0.586, -15.683], [-8.832, -3.041, -15.677], [-3.686, 4.183, -15.685], [-8.836, 0.588, -15.671], [-10.349, 2.372, -14.792], [-2.155, 2.352, -14.798], [-7.536, -1.225, -14.422], [-4.977, -1.218, -14.428], [-10.092, -1.235, -14.444], [-2.428, 5.997, -14.446], [-7.547, 2.384, -14.391], [-4.957, 2.386, -14.394], [-6.254, -1.238, -12.472], [-8.213, 2.436, -12.225], [-4.296, 2.44, -12.228], [-10.318, -1.213, -12.209], [-2.191, 6.007, -12.21], [0.005, 7.152, -11.539], [-2.09, 3.541, -11.536], [-8.277, 0.056, -11.419], [-4.232, 0.058, -11.424], [-6.255, 3.698, -11.284], [-0.012, 7.206, -8.935], [-2.075, 3.594, -8.933], [-8.335, 0.004, -8.871], [-4.178, 0.005, -8.875], [-6.256, 3.644, -8.772], [-2.081, 5.993, -8.078], [-0.007, 2.381, -8.077], [-8.373, 2.418, -8.057], [-4.141, 2.417, -8.057], [-6.256, -1.158, -8.027], [-10.426, -1.204, -5.5], [-6.256, -1.204, -5.5], [-8.341, 2.408, -5.5], [-2.085, 6.019, -5.5], [-4.17, 2.408, -5.5], [-8.341, 0.0, -4.666], [-4.17, 0.0, -4.666], [-6.256, 3.612, -4.666], [0.0, 0.0, -4.666], [-2.085, 3.612, -4.666], [-8.341, 0.0, -2.112], [-4.17, 0.0, -2.112], [-6.256, 3.612, -2.112], [0.0, 0.0, -2.112], [-2.085, 3.612, -2.112], [-10.426, -1.204, -1.277], [-6.256, -1.204, -1.277], [-8.341, 2.408, -1.277], [-2.085, 6.019, -1.277], [-4.17, 2.408, -1.277], [-10.426, -1.204, 1.277], [-6.256, -1.204, 1.277], [-8.341, 2.408, 1.277], [-2.085, 6.019, 1.277], [-4.17, 2.408, 1.277], [-8.341, 0.0, 2.112], [-4.17, 0.0, 2.112], [-6.256, 3.612, 2.112], [0.0, 0.0, 2.112], [-2.085, 3.612, 2.112], [-8.341, 0.0, 4.666], [-4.17, 0.0, 4.666], [-6.256, 3.612, 4.666], [0.0, 0.0, 4.666], [-2.085, 3.612, 4.666], [-10.426, -1.204, 5.5], [-6.256, -1.204, 5.5], [-8.341, 2.408, 5.5], [-2.085, 6.019, 5.5], [-4.17, 2.408, 5.5], [-8.348, 2.37, 8.037], [-6.282, -1.204, 8.049], [-10.412, -1.206, 8.048], [-4.175, 2.418, 8.052], [-2.085, 6.029, 8.053], [-2.075, 3.61, 8.82], [-4.188, -0.003, 8.806], [-6.279, 3.605, 8.822], [-10.411, 3.609, 8.843], [-8.348, -0.008, 8.94], [-1.98, 3.645, 11.386], [-4.29, 0.033, 11.377], [-6.48, 3.635, 11.37], [-10.207, 3.639, 11.388], [-8.37, 0.025, 11.495], [-8.317, -2.029, 12.376], [-8.318, 2.082, 12.372], [-0.564, 5.39, 12.435], [-0.555, 1.89, 12.442], [-5.655, 1.783, 12.398], [-3.112, 5.452, 12.427], [-5.663, -1.729, 12.404], [-3.106, 1.829, 12.42], [-7.056, 0.028, 13.634], [-9.601, 0.03, 13.67], [-1.806, 0.028, 13.774], [-4.412, 3.638, 13.747], [-4.4, 0.023, 13.745], [-1.816, 3.637, 13.763], [-9.678, 3.639, 13.771], [-6.963, 3.636, 13.759], [-8.327, -1.799, 14.917], [-8.324, 1.845, 14.923], [-3.106, 5.449, 14.954], [-3.111, 1.833, 14.951], [-0.504, 5.414, 14.961], [-5.718, 1.802, 14.921], [-5.72, -1.75, 14.927], [-0.502, 1.863, 14.965], [-7.042, 0.025, 16.139], [-7.018, 3.642, 16.202], [-9.612, 0.029, 16.189], [-9.645, 3.638, 16.223], [-1.82, 3.636, 16.24], [-1.786, 0.027, 16.234], [-4.415, 3.638, 16.189], [-4.396, 0.026, 16.216], [-8.334, -1.776, 17.432], [-8.332, 1.829, 17.434], [-0.498, 1.84, 17.476], [-0.505, 5.438, 17.476], [-3.1, 1.83, 17.456], [-3.099, 5.447, 17.46], [-5.719, 1.828, 17.412], [-5.719, -1.775, 17.416], [-9.617, 3.641, 18.731], [-9.653, 0.026, 18.736], [-1.809, 0.026, 18.742], [-1.777, 3.639, 18.756], [-4.409, 0.027, 18.705], [-4.405, 3.638, 18.66], [-7.018, 0.03, 18.641], [-7.038, 3.636, 18.693], [-0.499, 5.479, 19.996], [-0.497, 1.8, 19.997], [-3.095, 5.444, 19.946], [-3.093, 1.839, 19.944], [-5.717, -1.784, 19.893], [-5.715, 1.837, 19.894], [-8.331, -1.772, 19.93], [-8.333, 1.821, 19.93]]}}, {"contact_face": "(111)", "contact_strains_percent": [0.1, 0.1], "area_angstrom2": 105.4, "formula": "Cd48Cu135S56", "electron_barrier_eV": 0.3, "hole_barrier_eV": 1.87, "interface_energy_J_per_m2": 0.91, "rough_electron_barrier_at_the_opposite_face_eV": 0.13, "k_mesh": [4, 4, 1], "largest_force_eV_per_angstrom": 0.052, "relaxation_settled": true, "thickest_mixed_layer_angstrom": 0.8, "contact_atoms": 135, "contact_atoms_over_3.6_angstrom_from_the_semiconductors": 95, "structure_from_the_learned_potential": {"lattice_angstrom": [[-2.085, 10.835, 0.0], [-8.341, -7.223, 0.0], [1.654, 1.647, 39.66]], "species": ["Cu", "Cu", "Cu", "Cu", "Cu", "Cu", "Cu", "Cu", "Cu", "Cu", "Cu", "Cu", "Cu", "Cu", "Cu", "Cu", "Cu", "Cu", "Cu", "Cu", "Cu", "Cu", "Cu", "Cu", "Cu", "Cu", "Cu", "Cu", "Cu", "Cu", "Cu", "Cu", "Cu", "Cu", "Cu", "Cu", "Cu", "Cu", "S", "S", "S", "S", "S", "S", "S", "Cd", "Cd", "Cd", "Cu", "Cd", "Cd", "Cd", "S", "S", "S", "S", "S", "S", "S", "Cd", "Cd", "Cd", "Cd", "Cd", "Cd", "Cd", "S", "S", "S", "S", "S", "S", "S", "Cd", "Cd", "Cd", "Cd", "Cd", "Cd", "Cd", "S", "S", "S", "S", "S", "S", "S", "Cd", "Cd", "Cd", "Cd", "Cd", "Cd", "Cd", "S", "S", "S", "S", "S", "S", "S", "Cd", "Cd", "Cd", "Cd", "Cd", "Cd", "Cd", "S", "S", "S", "S", "S", "S", "S", "Cd", "Cd", "Cd", "Cd", "Cd", "Cd", "Cd", "S", "S", "S", "S", "S", "S", "S", "Cd", "Cd", "Cd", "Cd", "Cd", "Cd", "Cd", "Cu", "S", "S", "S", "S", "S", "S", "S", "Cu", "Cu", "Cu", "Cu", "Cu", "Cu", "Cu", "Cu", "Cu", "Cu", "Cu", "Cu", "Cu", "Cu", "Cu", "Cu", "Cu", "Cu", "Cu", "Cu", "Cu", "Cu", "Cu", "Cu", "Cu", "Cu", "Cu", "Cu", "Cu", "Cu", "Cu", "Cu", "Cu", "Cu", "Cu", "Cu", "Cu", "Cu", "Cu", "Cu", "Cu", "Cu", "Cu", "Cu", "Cu", "Cu", "Cu", "Cu", "Cu", "Cu", "Cu", "Cu", "Cu", "Cu", "Cu", "Cu", "Cu", "Cu", "Cu", "Cu", "Cu", "Cu", "Cu", "Cu", "Cu", "Cu", "Cu", "Cu", "Cu", "Cu", "Cu", "Cu", "Cu", "Cu", "Cu", "Cu", "Cu", "Cu", "Cu", "Cu", "Cu", "Cu", "Cu", "Cu", "Cu", "Cu", "Cu", "Cu", "Cu", "Cu", "Cu", "Cu", "Cu", "Cu", "Cu"], "cartesian_positions_angstrom": [[-1.888, -0.67, -16.279], [-2.661, 5.99, -16.259], [-7.274, -4.667, -16.268], [-4.858, -3.913, -16.268], [-6.72, -2.189, -16.256], [-8.036, 1.972, -16.247], [-3.75, 1.024, -16.224], [-4.524, 7.687, -16.234], [-5.64, 2.752, -16.215], [-3.192, 3.535, -16.211], [-9.911, 3.693, -16.217], [-8.574, -0.473, -16.203], [-5.069, 5.199, -16.211], [-1.362, 1.802, -16.205], [-2.111, 8.451, -16.196], [-7.505, 4.456, -16.187], [-4.305, -1.449, -16.197], [-9.122, -2.938, -16.179], [-6.163, 0.294, -16.183], [-6.284, -3.586, -14.276], [-4.063, 6.279, -14.214], [-0.941, 0.388, -14.204], [-3.307, -0.386, -14.196], [-3.545, 8.757, -14.202], [-8.718, -4.321, -14.194], [-7.088, 3.069, -14.167], [-2.763, 2.148, -14.182], [-1.669, 7.076, -14.188], [-5.155, 1.345, -14.176], [-6.518, 5.498, -14.197], [-9.476, 2.32, -14.18], [-4.654, 3.82, -14.173], [-3.878, -2.898, -14.187], [-8.97, 4.814, -14.173], [-5.69, -1.115, -14.18], [-2.198, 4.63, -14.154], [-8.082, -1.847, -14.152], [-7.592, 0.626, -14.139], [-4.16, 2.434, -12.238], [-8.199, 2.137, -12.212], [-2.08, -1.015, -12.204], [-2.034, 6.019, -12.168], [-6.649, -1.288, -12.13], [-8.01, -5.008, -12.134], [-6.19, 6.369, -12.126], [-4.464, -0.07, -11.471], [-6.28, 3.827, -11.493], [-1.86, 3.489, -11.465], [-8.463, -0.057, -11.397], [-3.995, 7.385, -11.271], [-10.23, 3.411, -11.27], [-6.223, -3.534, -11.051], [-8.377, 0.017, -9.071], [-4.223, 0.008, -8.947], [-6.27, 3.627, -8.962], [-2.076, 3.602, -8.945], [-2.079, 10.791, -8.796], [-4.133, 7.239, -8.792], [-6.255, -3.585, -8.609], [-4.182, 2.423, -8.066], [-1.997, 6.021, -8.044], [-8.305, 2.33, -8.039], [-2.155, -1.173, -8.027], [-6.352, -1.085, -8.028], [-8.39, -4.843, -8.021], [-6.209, 5.983, -8.019], [-8.341, -4.816, -5.5], [-2.085, 6.019, -5.5], [-6.256, -1.204, -5.5], [-8.341, 2.408, -5.5], [-2.085, -1.204, -5.5], [-4.17, 2.408, -5.5], [-6.256, 6.019, -5.5], [-6.256, -3.612, -4.666], [-8.341, 0.0, -4.666], [-4.17, 0.0, -4.666], [-6.256, 3.612, -4.666], [0.0, 0.0, -4.666], [-2.085, 3.612, -4.666], [-4.17, 7.223, -4.666], [-6.256, -3.612, -2.112], [-8.341, 0.0, -2.112], [-4.17, 0.0, -2.112], [-6.256, 3.612, -2.112], [0.0, 0.0, -2.112], [-2.085, 3.612, -2.112], [-4.17, 7.223, -2.112], [-8.341, -4.816, -1.277], [-2.085, 6.019, -1.277], [-6.256, -1.204, -1.277], [-8.341, 2.408, -1.277], [-2.085, -1.204, -1.277], [-4.17, 2.408, -1.277], [-6.256, 6.019, -1.277], [-8.341, -4.816, 1.277], [-2.085, 6.019, 1.277], [-6.256, -1.204, 1.277], [-8.341, 2.408, 1.277], [-2.085, -1.204, 1.277], [-4.17, 2.408, 1.277], [-6.256, 6.019, 1.277], [-6.256, -3.612, 2.112], [-8.341, 0.0, 2.112], [-4.17, 0.0, 2.112], [-6.256, 3.612, 2.112], [0.0, 0.0, 2.112], [-2.085, 3.612, 2.112], [-4.17, 7.223, 2.112], [-6.256, -3.612, 4.666], [-8.341, 0.0, 4.666], [-4.17, 0.0, 4.666], [-6.256, 3.612, 4.666], [0.0, 0.0, 4.666], [-2.085, 3.612, 4.666], [-4.17, 7.223, 4.666], [-8.341, -4.816, 5.5], [-2.085, 6.019, 5.5], [-6.256, -1.204, 5.5], [-8.341, 2.408, 5.5], [-2.085, -1.204, 5.5], [-4.17, 2.408, 5.5], [-6.256, 6.019, 5.5], [-8.377, -4.798, 8.044], [-2.05, -1.226, 8.037], [-2.06, 6.0, 8.049], [-4.183, 2.409, 8.076], [-6.196, 5.997, 8.078], [-8.365, 2.45, 8.084], [-6.264, -1.222, 8.066], [-4.134, -0.003, 8.748], [-6.235, -3.675, 8.748], [-8.37, 0.034, 8.825], [-4.126, 7.218, 8.868], [-0.019, 0.033, 8.879], [-2.093, 3.607, 8.92], [-6.26, 3.596, 8.942], [-6.204, -1.599, 11.082], [-4.122, -0.592, 11.273], [-6.416, -3.866, 11.332], [-7.932, -0.045, 11.363], [-0.505, 0.432, 11.382], [-3.646, 7.414, 11.394], [-2.42, 3.856, 11.43], [-6.366, 3.621, 11.485], [-2.071, -1.22, 12.216], [-2.994, 5.544, 12.877], [-7.622, -5.22, 12.898], [-1.711, 1.294, 13.103], [-8.313, 1.459, 13.105], [-4.583, -1.941, 13.14], [-5.155, -4.436, 13.129], [-7.843, 3.929, 13.133], [-5.368, 4.756, 13.132], [-3.561, 2.988, 13.135], [-8.911, -1.022, 13.15], [-5.905, 2.205, 13.156], [-6.456, -0.231, 13.19], [-2.38, 7.973, 13.172], [-1.072, 3.771, 13.172], [-4.056, 0.544, 13.178], [-7.053, -2.723, 13.21], [-4.893, 7.208, 13.192], [-10.17, 3.116, 13.207], [-4.39, 5.781, 15.145], [-0.66, 2.351, 15.145], [-1.996, 6.533, 15.16], [-9.22, 4.274, 15.153], [-1.246, -0.112, 15.154], [-2.546, 4.108, 15.167], [-6.62, -4.138, 15.176], [-4.192, -3.347, 15.173], [-3.08, 1.615, 15.168], [-3.615, -0.882, 15.179], [-5.488, 0.854, 15.196], [-7.372, 2.543, 15.194], [-6.812, 5.029, 15.186], [-9.759, 1.783, 15.185], [-3.849, 8.286, 15.179], [-6.032, -1.636, 15.209], [-8.463, -2.39, 15.2], [-7.903, 0.07, 15.217], [-4.938, 3.319, 15.202], [-3.201, -2.266, 17.236], [-2.865, 9.342, 17.229], [-2.651, 0.216, 17.231], [-4.505, 1.926, 17.268], [-0.233, 0.97, 17.216], [-2.096, 2.695, 17.225], [-3.96, 4.402, 17.248], [-8.246, 5.335, 17.243], [-8.03, -3.787, 17.247], [-1.551, 5.16, 17.252], [-3.418, 6.865, 17.225], [-5.827, 6.099, 17.249], [-5.615, -3.038, 17.244], [-7.471, -1.316, 17.269], [-9.34, 0.397, 17.249], [-5.057, -0.547, 17.254], [-6.923, 1.161, 17.258], [-8.794, 2.872, 17.254], [-6.377, 3.63, 17.24], [-2.212, -1.184, 19.3], [-10.228, 3.193, 19.301], [-1.664, 1.293, 19.293], [-3.517, 3.007, 19.323], [-7.592, -5.179, 19.303], [-1.115, 3.768, 19.316], [-2.981, 5.475, 19.318], [-5.178, -4.423, 19.315], [-7.04, -2.709, 19.317], [-8.901, -0.99, 19.324], [-2.433, 7.944, 19.298], [-4.843, 7.181, 19.303], [-4.627, -1.948, 19.304], [-6.485, -0.227, 19.323], [-8.355, 1.477, 19.318], [-4.072, 0.531, 19.317], [-5.94, 2.242, 19.32], [-7.803, 3.949, 19.313], [-5.392, 4.708, 19.315], [-1.234, -0.105, 21.368], [-9.232, 4.26, 21.365], [-0.68, 2.374, 21.358], [-2.538, 4.086, 21.407], [-6.615, -4.104, 21.383], [-8.461, -2.379, 21.391], [-1.995, 6.552, 21.368], [-4.189, -3.347, 21.358], [-6.058, -1.622, 21.367], [-7.909, 0.086, 21.394], [-9.785, 1.805, 21.363], [-3.854, 8.251, 21.375], [-3.636, -0.864, 21.363], [-5.496, 0.86, 21.392], [-7.376, 2.555, 21.379], [-3.09, 1.604, 21.385], [-4.948, 3.317, 21.377], [-6.821, 5.028, 21.392], [-4.415, 5.791, 21.382]]}, "structure_relaxed_in_r2scan": {"lattice_angstrom": [[-2.085, 10.835, 0.0], [-8.341, -7.223, 0.0], [1.662, 1.661, 39.672]], "species": ["Cu", "Cu", "Cu", "Cu", "Cu", "Cu", "Cu", "Cu", "Cu", "Cu", "Cu", "Cu", "Cu", "Cu", "Cu", "Cu", "Cu", "Cu", "Cu", "Cu", "Cu", "Cu", "Cu", "Cu", "Cu", "Cu", "Cu", "Cu", "Cu", "Cu", "Cu", "Cu", "Cu", "Cu", "Cu", "Cu", "Cu", "Cu", "S", "S", "S", "S", "S", "S", "S", "Cd", "Cd", "Cd", "Cu", "Cd", "Cd", "Cd", "S", "S", "S", "S", "S", "S", "S", "Cd", "Cd", "Cd", "Cd", "Cd", "Cd", "Cd", "S", "S", "S", "S", "S", "S", "S", "Cd", "Cd", "Cd", "Cd", "Cd", "Cd", "Cd", "S", "S", "S", "S", "S", "S", "S", "Cd", "Cd", "Cd", "Cd", "Cd", "Cd", "Cd", "S", "S", "S", "S", "S", "S", "S", "Cd", "Cd", "Cd", "Cd", "Cd", "Cd", "Cd", "S", "S", "S", "S", "S", "S", "S", "Cd", "Cd", "Cd", "Cd", "Cd", "Cd", "Cd", "S", "S", "S", "S", "S", "S", "S", "Cd", "Cd", "Cd", "Cd", "Cd", "Cd", "Cd", "Cu", "S", "S", "S", "S", "S", "S", "S", "Cu", "Cu", "Cu", "Cu", "Cu", "Cu", "Cu", "Cu", "Cu", "Cu", "Cu", "Cu", "Cu", "Cu", "Cu", "Cu", "Cu", "Cu", "Cu", "Cu", "Cu", "Cu", "Cu", "Cu", "Cu", "Cu", "Cu", "Cu", "Cu", "Cu", "Cu", "Cu", "Cu", "Cu", "Cu", "Cu", "Cu", "Cu", "Cu", "Cu", "Cu", "Cu", "Cu", "Cu", "Cu", "Cu", "Cu", "Cu", "Cu", "Cu", "Cu", "Cu", "Cu", "Cu", "Cu", "Cu", "Cu", "Cu", "Cu", "Cu", "Cu", "Cu", "Cu", "Cu", "Cu", "Cu", "Cu", "Cu", "Cu", "Cu", "Cu", "Cu", "Cu", "Cu", "Cu", "Cu", "Cu", "Cu", "Cu", "Cu", "Cu", "Cu", "Cu", "Cu", "Cu", "Cu", "Cu", "Cu", "Cu", "Cu", "Cu", "Cu", "Cu", "Cu", "Cu"], "cartesian_positions_angstrom": [[-1.895, -0.681, -16.298], [-2.653, 5.977, -16.287], [-7.286, -4.675, -16.298], [-4.852, -3.924, -16.302], [-6.719, -2.19, -16.288], [-8.038, 1.969, -16.261], [-3.747, 1.025, -16.247], [-4.526, 7.69, -16.269], [-5.638, 2.738, -16.238], [-3.202, 3.53, -16.234], [-9.91, 3.685, -16.246], [-8.583, -0.474, -16.228], [-5.079, 5.196, -16.25], [-1.363, 1.798, -16.233], [-2.118, 8.442, -16.215], [-7.505, 4.456, -16.217], [-4.321, -1.452, -16.228], [-9.122, -2.95, -16.205], [-6.173, 0.283, -16.206], [-6.286, -3.594, -14.339], [-4.069, 6.274, -14.282], [-0.946, 0.382, -14.256], [-3.316, -0.392, -14.217], [-3.553, 8.743, -14.209], [-8.715, -4.334, -14.186], [-7.085, 3.072, -14.192], [-2.762, 2.137, -14.194], [-1.669, 7.064, -14.195], [-5.161, 1.342, -14.199], [-6.516, 5.512, -14.195], [-9.486, 2.322, -14.19], [-4.655, 3.823, -14.202], [-3.88, -2.895, -14.234], [-8.972, 4.807, -14.209], [-5.705, -1.124, -14.17], [-2.201, 4.622, -14.175], [-8.085, -1.857, -14.195], [-7.598, 0.627, -14.169], [-4.172, 2.448, -12.23], [-8.234, 2.148, -12.199], [-2.099, -1.063, -12.188], [-2.015, 6.038, -12.146], [-6.622, -1.251, -12.087], [-8.037, -4.986, -12.092], [-6.221, 6.307, -12.072], [-4.438, -0.047, -11.482], [-6.299, 3.787, -11.486], [-1.882, 3.508, -11.49], [-8.448, -0.04, -11.425], [-4.024, 7.333, -11.292], [-10.277, 3.429, -11.298], [-6.234, -3.519, -11.069], [-8.374, 0.01, -9.068], [-4.214, 0.01, -8.93], [-6.276, 3.611, -8.93], [-2.079, 3.604, -8.935], [-2.082, 10.792, -8.792], [-4.14, 7.228, -8.781], [-6.257, -3.585, -8.603], [-4.177, 2.422, -8.077], [-2.0, 6.022, -8.058], [-8.318, 2.324, -8.052], [-2.148, -1.183, -8.041], [-6.345, -1.09, -8.045], [-8.387, -4.843, -8.037], [-6.218, 5.98, -8.033], [-8.341, -4.816, -5.5], [-2.085, 6.019, -5.5], [-6.256, -1.204, -5.5], [-8.341, 2.408, -5.5], [-2.085, -1.204, -5.5], [-4.17, 2.408, -5.5], [-6.256, 6.019, -5.5], [-6.256, -3.612, -4.666], [-8.341, 0.0, -4.666], [-4.17, 0.0, -4.666], [-6.256, 3.612, -4.666], [0.0, 0.0, -4.666], [-2.085, 3.612, -4.666], [-4.17, 7.223, -4.666], [-6.256, -3.612, -2.112], [-8.341, 0.0, -2.112], [-4.17, 0.0, -2.112], [-6.256, 3.612, -2.112], [0.0, 0.0, -2.112], [-2.085, 3.612, -2.112], [-4.17, 7.223, -2.112], [-8.341, -4.816, -1.277], [-2.085, 6.019, -1.277], [-6.256, -1.204, -1.277], [-8.341, 2.408, -1.277], [-2.085, -1.204, -1.277], [-4.17, 2.408, -1.277], [-6.256, 6.019, -1.277], [-8.341, -4.816, 1.277], [-2.085, 6.019, 1.277], [-6.256, -1.204, 1.277], [-8.341, 2.408, 1.277], [-2.085, -1.204, 1.277], [-4.17, 2.408, 1.277], [-6.256, 6.019, 1.277], [-6.256, -3.612, 2.112], [-8.341, 0.0, 2.112], [-4.17, 0.0, 2.112], [-6.256, 3.612, 2.112], [0.0, 0.0, 2.112], [-2.085, 3.612, 2.112], [-4.17, 7.223, 2.112], [-6.256, -3.612, 4.666], [-8.341, 0.0, 4.666], [-4.17, 0.0, 4.666], [-6.256, 3.612, 4.666], [0.0, 0.0, 4.666], [-2.085, 3.612, 4.666], [-4.17, 7.223, 4.666], [-8.341, -4.816, 5.5], [-2.085, 6.019, 5.5], [-6.256, -1.204, 5.5], [-8.341, 2.408, 5.5], [-2.085, -1.204, 5.5], [-4.17, 2.408, 5.5], [-6.256, 6.019, 5.5], [-8.371, -4.806, 8.03], [-2.043, -1.225, 8.023], [-2.066, 6.008, 8.035], [-4.174, 2.417, 8.059], [-6.202, 5.999, 8.064], [-8.357, 2.446, 8.071], [-6.258, -1.209, 8.049], [-4.12, 0.01, 8.784], [-6.238, -3.662, 8.778], [-8.374, 0.031, 8.856], [-4.137, 7.219, 8.907], [-0.006, 0.023, 8.925], [-2.078, 3.615, 8.937], [-6.251, 3.596, 8.957], [-6.167, -1.611, 11.138], [-4.098, -0.606, 11.269], [-6.415, -3.885, 11.338], [-7.916, -0.067, 11.375], [-0.52, 0.449, 11.392], [-3.614, 7.4, 11.399], [-2.424, 3.865, 11.424], [-6.38, 3.598, 11.489], [-2.085, -1.225, 12.296], [-2.996, 5.534, 12.892], [-7.622, -5.212, 12.915], [-1.712, 1.294, 13.119], [-8.31, 1.458, 13.101], [-4.587, -1.944, 13.156], [-5.157, -4.432, 13.133], [-7.849, 3.942, 13.136], [-5.37, 4.753, 13.125], [-3.563, 2.992, 13.131], [-8.919, -1.018, 13.157], [-5.911, 2.186, 13.155], [-6.459, -0.236, 13.218], [-2.375, 7.974, 13.174], [-1.083, 3.765, 13.171], [-4.056, 0.538, 13.171], [-7.061, -2.719, 13.21], [-4.894, 7.21, 13.178], [-10.171, 3.119, 13.198], [-4.395, 5.784, 15.146], [-0.665, 2.354, 15.15], [-2.003, 6.532, 15.164], [-9.226, 4.276, 15.159], [-1.247, -0.113, 15.157], [-2.554, 4.107, 15.166], [-6.625, -4.133, 15.176], [-4.186, -3.347, 15.177], [-3.086, 1.615, 15.175], [-3.62, -0.878, 15.179], [-5.49, 0.852, 15.209], [-7.374, 2.548, 15.193], [-6.815, 5.028, 15.182], [-9.764, 1.786, 15.19], [-3.859, 8.288, 15.176], [-6.044, -1.639, 15.219], [-8.468, -2.391, 15.209], [-7.92, 0.077, 15.22], [-4.95, 3.318, 15.191], [-3.199, -2.268, 17.237], [-2.867, 9.337, 17.228], [-2.65, 0.211, 17.234], [-4.502, 1.928, 17.268], [-0.231, 0.964, 17.222], [-2.093, 2.693, 17.225], [-3.962, 4.395, 17.24], [-8.243, 5.331, 17.237], [-8.029, -3.791, 17.252], [-1.549, 5.154, 17.252], [-3.418, 6.863, 17.228], [-5.829, 6.096, 17.25], [-5.61, -3.044, 17.244], [-7.471, -1.316, 17.268], [-9.342, 0.396, 17.252], [-5.056, -0.553, 17.255], [-6.925, 1.16, 17.256], [-8.794, 2.866, 17.255], [-6.374, 3.626, 17.244], [-2.21, -1.187, 19.286], [-10.23, 3.187, 19.298], [-1.664, 1.293, 19.285], [-3.517, 3.008, 19.314], [-7.59, -5.185, 19.294], [-1.111, 3.764, 19.313], [-2.981, 5.471, 19.301], [-5.179, -4.429, 19.312], [-7.038, -2.71, 19.302], [-8.903, -0.994, 19.315], [-2.428, 7.94, 19.29], [-4.844, 7.177, 19.292], [-4.627, -1.953, 19.297], [-6.482, -0.23, 19.31], [-8.353, 1.474, 19.308], [-4.072, 0.529, 19.301], [-5.941, 2.24, 19.315], [-7.803, 3.946, 19.298], [-5.39, 4.704, 19.304], [-1.237, -0.091, 21.353], [-9.228, 4.269, 21.351], [-0.676, 2.382, 21.352], [-2.537, 4.097, 21.387], [-6.617, -4.093, 21.363], [-8.459, -2.366, 21.377], [-1.992, 6.562, 21.355], [-4.186, -3.334, 21.344], [-6.055, -1.614, 21.356], [-7.904, 0.094, 21.372], [-9.782, 1.812, 21.352], [-3.85, 8.263, 21.351], [-3.638, -0.854, 21.339], [-5.496, 0.87, 21.374], [-7.373, 2.567, 21.371], [-3.091, 1.616, 21.374], [-4.949, 3.328, 21.365], [-6.816, 5.034, 21.379], [-4.415, 5.799, 21.366]]}}], "notes_on_the_results": {"notes": ["in cells 1, 2, 3 and 4 the two interfaces together are rich in the semiconductor's anions, as the search could choose among a face's endings and add atoms; a real contact with fewer to draw on could have another barrier", "the chemical potentials given are in the middle of the range that the two crystals allow; the search could add or remove atoms at those, as if from a reservoir, and the interface energy includes what that gained; had the two crystals been their only source, with pure elements left over, the same cells would give about 1.4 J/m², or less if those elements reacted in turn", "at electron barriers under 0.18 eV the Fermi level is inside r²SCAN's own conduction band, whose electrons may hold the barrier up", "the calculated gap is 0.2 to 0.4 eV narrower than the measured one"]}, "run_times": ["structure search with the learned potential PET-MAD, 8 runs (105 to 239 atoms): 597 to 1,141 s each on 16 vCPUs (AMD EPYC).", "r²SCAN relaxation in our DFT code, 3 runs (155 to 190 atoms): 191 to 304 s each on 16 vCPUs (AMD EPYC).", "r²SCAN single point in our DFT code (190 atoms): 497 s on 60 vCPUs (AMD EPYC).", "r²SCAN single point in our DFT code, 2 runs (172 to 239 atoms): 528 to 553 s each on 60 vCPUs (AMD EPYC).", "r²SCAN single point in our DFT code (155 atoms): 655 s on 16 vCPUs (AMD EPYC).", "r²SCAN relaxation in our DFT code (239 atoms): 321 s on 60 vCPUs (AMD EPYC)."]}